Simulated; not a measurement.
{"material": "amorphous Zr₆₄Y₃₆ oxynitride with 20% N", "nominal_atomic_percent": {"N": 12.47, "O": 49.86, "Y": 13.56, "Zr": 24.11}, "how_its_cells_were_made": "The learned potential PET-MAD-S 1.6 cooled 6 melts of about 100 atoms (starting temperature 4200 to 4400 K) at 92 to 290 K/ps, with its pressure corrected to DFT's, to 45% of their starting temperature, and then to 300 K in a few ps. VASP, in r²SCAN+rVV10 without spin, then relaxed each glass's atoms and volume at 0 K. Springs kept the hot anions from pairing. So fast a quench leaves more disorder than a real glass has, and the composition may really crystallise or unmix.", "cell": "Number 2 of 6. One cell's values scatter about the glass's.", "atoms_in_the_cell": {"N": 13, "O": 50, "Y": 13, "Zr": 25}, "structure": {"method": "A learned potential's quench, last relaxed in r²SCAN+rVV10 by our DFT code.", "cubic_cell_side_angstrom": 11.061, "positions_angstrom": {"N": [[2.42, 4.93, 3.73], [4.37, 4.34, 5.81], [5.93, 9.03, 0.82], [3.45, 7.88, 3.34], [1.75, 10.54, 6.4], [6.65, 9.68, 4.2], [6.45, 6.24, 9.84], [2.69, 9.82, 0.65], [2.34, 5.15, 0.52], [4.36, 1.95, 8.23], [8.07, 6.36, 1.08], [8.97, 0.53, 1.66], [1.42, 2.25, 3.37]], "O": [[4.04, 5.23, 8.55], [7.26, 3.89, 6.76], [10.35, 4.38, 4.82], [9.32, 5.11, 7.87], [3.83, 10.58, 3.15], [3.81, 7.31, 6.3], [2.19, 0.2, 9.1], [1.08, 5.97, 8.45], [9.44, 3.21, 1.43], [4.32, 1.49, 5.59], [0.94, 2.66, 0.37], [0.22, 7.97, 2.46], [7.12, 1.85, 0.18], [0.43, 0.1, 1.01], [5.86, 6.88, 4.24], [9.75, 3.02, 9.8], [9.89, 10.7, 6.97], [4.84, 0.59, 10.73], [11.03, 5.45, 2.06], [0.56, 8.62, 8.25], [1.86, 2.73, 6.1], [1.23, 10.35, 3.53], [1.73, 3.0, 8.77], [0.51, 7.76, 10.88], [6.27, 0.81, 2.35], [1.29, 7.95, 5.18], [3.57, 7.57, 10.37], [4.78, 3.29, 10.69], [8.8, 6.49, 3.77], [10.27, 2.4, 6.87], [7.33, 4.18, 4.2], [8.82, 8.34, 9.24], [3.33, 1.95, 1.49], [10.23, 0.23, 9.6], [9.72, 9.45, 4.68], [9.62, 1.24, 4.36], [7.05, 1.34, 4.97], [9.94, 5.79, 10.35], [4.21, 9.46, 8.42], [8.95, 8.9, 0.95], [7.09, 10.54, 9.91], [4.38, 10.0, 5.69], [6.84, 6.6, 6.89], [10.05, 7.24, 6.46], [7.43, 9.81, 6.94], [6.67, 3.98, 1.67], [7.77, 1.28, 8.15], [4.97, 2.72, 3.48], [5.36, 6.49, 1.78], [7.02, 3.6, 9.2]], "Y": [[0.82, 9.81, 10.29], [10.26, 9.99, 2.61], [8.5, 5.6, 5.78], [2.97, 1.93, 10.32], [0.67, 4.47, 10.02], [5.93, 8.41, 6.12], [0.01, 6.42, 4.11], [2.21, 7.5, 1.27], [4.5, 5.53, 10.97], [2.8, 7.32, 8.29], [8.15, 4.36, 11.0], [0.53, 1.01, 7.84], [8.2, 2.26, 2.91]], "Zr": [[6.12, 5.25, 8.15], [3.06, 2.98, 4.39], [0.03, 9.11, 6.29], [3.56, 0.0, 7.3], [6.16, 1.68, 9.41], [7.29, 10.82, 0.89], [3.27, 3.52, 7.51], [5.33, 8.39, 2.77], [1.42, 4.08, 1.99], [8.57, 10.32, 8.59], [6.0, 3.14, 5.36], [2.64, 9.41, 4.63], [10.29, 6.88, 8.52], [3.85, 6.19, 4.63], [10.06, 7.03, 1.06], [11.05, 2.58, 4.94], [2.19, 0.34, 2.1], [4.33, 9.6, 10.57], [7.09, 5.74, 2.78], [7.36, 7.77, 10.83], [8.8, 3.11, 8.0], [5.33, 2.41, 1.39], [8.33, 10.72, 5.33], [5.36, 0.29, 4.23], [10.18, 1.64, 0.34]]}}, "density": {"method": "The volume that VASP's r²SCAN+rVV10 gave after the learned potential's quench.", "known_error": "It was 4% from the measured density (root mean square) in 45 oxide glasses and dense films.", "g_per_cm3": 5.42}, "thermal_conductivity": {"method": "Calculated by the harmonic theory of Allen and Feldman, in r²SCAN+rVV10 without spin, by our plane-wave PAW DFT code. That relaxed the cell's atoms again at its volume, to 0.003 eV/Å, and found its force constants by perturbation theory, at 500 eV and Γ. They were interpolated to 4×4×4 wavevectors, with the long-ranged forces of the Born charges. A mode's diffusivity sums its couplings to the others by the heat flux, and we gave that sum's delta function a Gaussian's standard deviation of 1.1 meV, which is four spacings of the lower half of the modes. The modes have Bose–Einstein statistics, and the structure is frozen at every temperature. Anharmonicity, the long free paths of sound waves, any electrons' heat and a film's interfaces are left out.", "known_error": "It usually reads low, and it failed its check on films. For about 55 bulk oxide glasses at room temperature, it gave a median 0.8 of the measured value, and 0.65 to 1.1 for eight in ten. About a quarter of those were measured as diffusivities, which we multiplied by our own heat capacities. For 19 oxide and nitride films the median was 0.8 too, but that range was 0.5 to 1.6, and it predicted the changes between one laboratory's films no better than assuming none. In–Zn and In–Ga–Zn oxides read 0.45 to 0.75, and no oxide of Hf or Zr could be checked. Other temperatures are nearly unchecked, and the cold values can be much lower still, as Si₃N₄'s was at 100 K.", "at_300_k_w_per_m_k": 0.963, "along_x_y_and_z_at_300_k_w_per_m_k": [0.96, 0.925, 1.0], "by_temperature_w_per_m_k": {"100 K": 0.494, "150 K": 0.686, "200 K": 0.816, "250 K": 0.904, "300 K": 0.963, "400 K": 1.03, "500 K": 1.07, "600 K": 1.09}}, "dielectric_response": {"method": "Perturbation theory in r²SCAN+rVV10 by our DFT code, on a shifted 2×2×2 mesh, with the ions' part from the harmonic modes at Γ. One soft mode can dominate that part in a cell.", "known_error": "These weren't themselves checked against measurements. In 356 oxide cells both constants were a median 2% above those of a method in VASP, whose static constant erred by about 25% against measured oxides. That one was 1.6 to 1.8 times too high for five of nine films with much La or Zr, and only 0.4 to 0.6 of the four highest measured constants, those of Nb₂O₅, SrTa₂O₆, LaLuO₃ and a bismuth borate.", "electronic_dielectric_constant": 5.14, "static_dielectric_constant": 23.5, "mean_born_charges_e": {"N": -3.32, "O": -2.64, "Y": 3.9, "Zr": 4.97}}, "notes_on_the_results": {"remarks": ["1 of the 6 melts showed Bragg peaks at first, and ended amorphous only when cooled again, faster."]}, "run_times": ["r²SCAN+rVV10 relaxation, perturbation theory with a field and Allen–Feldman sums in our DFT code (101 atoms): 510 s on 16 vCPUs (AMD EPYC)."]}